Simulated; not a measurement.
{"formula": "LiPb2SbTe4", "space_group": "P2/m", "property": "Mössbauer parameters", "of": {"nucleus": "121Sb"}, "method": {"name": "r²SCAN+rVV10", "program": "dft", "known_error": "In our tests its isomer shifts missed 16 measured ones by 0.5 mm/s on average, and its quadrupole couplings missed 83 measured ones of various elements, three of them Sb's, by 10% in the median."}, "notes": ["The parameters are for atoms at rest. Velocities are for the γ ray of 37.13 keV. The coupling is eQVzz, for the ground level's tabulated quadrupole moment Q of −543 mb (Stone, IAEA, INDC(NDS)-0833, 2021).", "The isomer shift is against InSb, from the density at the nucleus by a straight line that is fitted to the measured shifts of 16 sites. In our tests that line put InSb itself at +0.47 mm/s, and not at zero. How well it ranks similar crystals hasn't been tested.", "Spin–orbit coupling is left out, which can move the gradients at and beside Pb, Sb and Te. In our tests it moved some heavy elements' by next to nothing, and Bi's in Bi₂Se₃ by over half.", "The remaining notes are on the crystal's structure and ground state.", "Without spin–orbit coupling, the gap in r²SCAN+rVV10 of a compound of Pb, Bi or Po can be far wider than the real one, as it is in PbTe and Bi₂Te₃."], "values": {"sites": {"Sb": {"isomer_shift_mm_per_s": -6.25, "quadrupole_coupling_mm_per_s": 2.22, "Vzz_1e21_V_per_m2": -5.06, "asymmetry": 0.18, "Vzz_axis": "at 13° to its shortest bond (to Te)"}}}, "structure": {"cell": {"a": 7.647, "b": 4.448, "c": 7.692, "beta": 109}, "sites": [["Li", "1a", 0, 0, 0], ["Pb", "1f", 0, 0.5, 0.5], ["Pb", "1g", 0.5, 0, 0.5], ["Sb", "1e", 0.5, 0.5, 0], ["Te", "2m", 0.2506, 0, 0.7707], ["Te", "2n", 0.2414, 0.5, 0.2309]], "relaxed_in": "r²SCAN+rVV10", "starting_structure": "a calculated one from the Alexandria database"}, "ground_state": {"method": "r²SCAN+rVV10", "program": "dft", "energy_above_hull_meV_per_atom": 34, "magnetic_order": "none"}, "notes_on_the_results": {"notes": ["By Löwdin's projections, Sb's valence shell holds 1.92 s and 2.68 p electrons, of which the p orbital along the axis of Vzz holds 0.92 electrons, and the two across it 0.88 each on average. These counts move charge from anions to cations, so they compare only between sites with like neighbours, and to about 0.03 electron. In our tests an imbalance of under 0.2 electron followed the gradient poorly. In a few test crystals an s electron was worth about −19 mm/s of shift, and a p electron +1.", "The remaining notes are on the crystal's structure and ground state.", "Spin–orbit coupling takes the ground state's density of states at the Fermi level from 0.00 to 0.03 per eV per atom."]}, "run_times": {"this_property": ["r²SCAN+rVV10 single point with electric field gradients (8 atoms, 144 k-points): 34 s on 4 vCPUs (Intel Xeon).", "r²SCAN+rVV10 single point (8 atoms, 144 k-points): 38 s on 4 vCPUs (Intel Xeon).", "Together these used 4.8 vCPU-minutes."]}}